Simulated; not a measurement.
{"formula": "Cs2MgTe2", "space_group": "Ibam", "property": "effective masses", "method": {"name": "r²SCAN+rVV10 without spin–orbit coupling or phonons, as the bare bands' conductivity masses, averaged over each edge's carriers at 300 K", "program": "The DFT code and BoltzTraP2 26.3.1", "known_error": "In our tests against HSE06 with spin–orbit coupling, r²SCAN's mean masses were 8% off for the electrons of 12 semiconductors and 13% off for the holes of nine, which were mostly too light."}, "notes": ["A carrier's mass is the harmonic mean over directions.", "The distance to the next band is the least at one k-point, among the states within 0.1 eV of the edge.", "Spin–orbit coupling on its heavy atoms can change the masses markedly.", "Coordinates of k are in the reciprocal axes of the conventional cell.", "The remaining notes are on the crystal's structure and ground state.", "The gap in r²SCAN+rVV10 is typically 20 to 30% too narrow, by our tests."], "values": {"electron_mass_mₑ": 0.26, "electron_masses_by_direction_mₑ": {"along c": 0.25, "along a": 0.26, "along b": 0.28}, "electron_density_of_states_mass_mₑ": 0.26, "effective_density_of_conduction_states_at_300_K_per_cm3": 3.3e+18, "conduction_bottom_at": "Γ", "distance_to_the_next_conduction_band_eV": 0.63, "hole_mass_mₑ": 1.4, "hole_masses_by_direction_mₑ": {"along c": 1.1, "along b": 1.3, "along a": 2.9}, "hole_density_of_states_mass_mₑ": 1.4, "effective_density_of_valence_states_at_300_K_per_cm3": 4.2e+19, "valence_top_at": "zone-boundary point k = (0, 1, 0)", "distance_to_the_next_valence_band_eV": 0.14}, "structure": {"cell": {"a": 7.98, "b": 15.29, "c": 7.247}, "sites": [["Cs", "8j", 0.1666, 0.3536, 0], ["Mg", "4a", 0, 0, 0.25], ["Te", "8j", 0.1868, 0.1018, 0]], "relaxed_in": "r²SCAN+rVV10", "starting_structure": "a calculated one, made by putting other elements into a structure from the Materials Project or the Crystallography Open Database and relaxing it with the learned potential PET-OMat"}, "ground_state": {"method": "r²SCAN+rVV10", "program": "dft", "energy_above_hull_meV_per_atom": 0, "magnetic_order": "none"}, "run_times": {"this_property": ["r²SCAN+rVV10 single point with band energies (10 atoms, 24 k-points, bands at 30 k-points): 11 s on 4 vCPUs (AMD EPYC).", "r²SCAN+rVV10 single point with band energies, 5 runs (10 atoms, 24 k-points): from 8 s (bands at 67 k-points) to 17 s (bands at 320 k-points) on 16 vCPUs, summing to 63 s.", "BoltzTraP2, band interpolation and Boltzmann transport (10 atoms, 5 bands, 466 irreducible k-points): 11 s on 4 vCPUs (AMD EPYC).", "Together these used 18 vCPU-minutes."]}}